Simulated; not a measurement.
{"formula": "NaNpCl4", "space_group": "Imma", "property": "refractive index and optical absorption", "method": {"name": "r²SCAN+rVV10 by independent particles, moved to HSE06's gap, without excitons, local fields, phonons or spin–orbit coupling", "program": "dft", "known_error": "We have no test on magnets, and in our tests on 54 other crystals with direct gaps over 1.2 eV, it missed the refractive index measured below the gap by 3% on average."}, "notes": ["In a magnet one shift for all transitions is crude, and those within an ion's own shell, which colour many such crystals, are missing. With Np, spin–orbit coupling could lower the edge by anything from almost nothing to about 1.2 eV, and no value from this spectrum is corrected for that. If p, d or f levels of Np form a band edge, spin–orbit coupling mixes them, which can brighten a weak or forbidden transition, though not one that parity forbids, and can shrink the spread between polarisations. r²SCAN+rVV10 misplaces the f levels of Np, so the transitions from or to them are unreliable.", "Spin–orbit coupling, which is left out, splits a partly filled f shell, and may change the gap and this spectrum markedly.", "The onsets share the error of HSE06's gap. We have no test on such magnets, and in our tests on four magnetic dioxides of actinides HSE06 missed the measured gap by 0.3 eV on average.", "The remaining notes are on the crystal's structure and ground state.", "A partly filled 5f shell has several states in r²SCAN, and a calculation can end in one that is up to 0.1 eV per atom above the lowest, with another gap and another ranking of the magnetic orders.", "The ground state's moments on neptunium are the spins alone, without the orbital moments that spin–orbit coupling brings. The real moments on neptunium, and their order, may be quite different, or they may vanish.", "r²SCAN puts the filled 5f levels of neptunium too high and the empty ones too low, so the real gap may be much wider than r²SCAN's, as it was by 1.5 to 2 eV in our tests of three dioxides.", "With spin–orbit coupling a gap in r²SCAN+rVV10 is usually too narrow, so it needn't be nearer the real one than the gap without.", "r²SCAN+rVV10 can choose the wrong magnetic order, or give one to a crystal that really has none."], "caution": "Some of these results are doubtful; see the notes after them.", "structure": {"cell": {"a": 7.709, "b": 8.454, "c": 11.297}, "sites": [["Na", "4c", 0.25, 0.25, 0.25], ["Np", "4a", 0, 0, 0], ["Cl", "8h", 0, 0.0221, 0.2381], ["Cl", "8i", 0.2358, 0.25, 0.0015]], "relaxed_in": "r²SCAN+rVV10", "starting_structure": "a calculated one from the Alexandria database"}, "values": {"refractive_index_at_long_wavelengths": 1.66, "electronic_permittivity": 2.76, "refractive_index_at_589_nm": 1.69, "refractive_index_at_589_nm_by_polarisation": {"along a": 1.63, "along b": 1.72, "along c": 1.7}, "birefringence_at_long_wavelengths": 0.078, "birefringence_at_589_nm": 0.09, "abbe_number": 35, "onset_of_direct_absorption_at_1_per_μm_eV": 4.39, "onset_above_band_gap_eV": 0.65, "onset_of_direct_absorption_at_10_per_μm_eV": 4.6, "direct_absorption_at_589_nm_per_μm": 0, "efficiency_of_an_ideal_solar_cell_0.5_μm_thick_by_direct_absorption_percent": 0.1}, "ground_state": {"method": "r²SCAN+rVV10", "program": "dft", "energy_above_hull_meV_per_atom": 122, "magnetic_order": "antiferromagnetic", "kind_of_order_is_decided_in_this_method": false}, "notes_on_the_results": {"notes": ["Every transition is moved up by 1.85 eV, which makes the least direct gap 3.74 eV, as in HSE06. That is also its band gap.", "The transition across r²SCAN+rVV10's least direct gap is forbidden or nearly so: its Kane energy 2|p|²/m is under 0.01 eV. No transition at that point up to 3.0 eV higher has a mean Kane energy of 1 eV.", "Direct absorption that is under 1 per μm, but can still matter in a thick piece, begins at the least direct gap of 3.74 eV.", "Some polarisation reaches 1 per μm at 3.97 eV, but from 4.00 to 4.35 eV none does, and only at 4.58 eV do they all. By axis, it is first reached at 4.58 eV along a, 3.97 eV along b and 4.56 eV along c. In between, the strongest absorption falls back to 0.05 per μm, at 4.30 eV.", "Up to 11 eV, the mean ε₂, smoothed by 0.1 eV, has peaks of 1.2 at 4.7 eV, 1.3 at 5.3 eV and 3.0 at 8.9 eV.", "The order of its spins splits polarisations that the given structure makes alike, so the spread of the onsets is unsure, and the birefringence may owe something to that order.", "A weaker band lies below the main absorption, and the onset at 1 per μm may be either's.", "The remaining notes are on the crystal's structure and ground state.", "Its orders lie further apart than couplings of spins could put them, mostly by their fillings of the 5f orbitals, so the order is in doubt."]}, "run_times": {"this_property": ["HSE06 single point with band energies, 2 runs (24 atoms, 15 k-points, bands at 5 k-points, spin-polarised): 12 min each on 32 vCPUs (Intel Xeon).", "PBEsol+U single point, 2 runs (24 atoms, 4 k-points, spin-polarised): 18 to 91 s each on 4 vCPUs (Intel Xeon).", "PBEsol+U search for the lowest filling of the orbitals (24 atoms, 4 k-points, spin-polarised, light settings): 74 s on 4 vCPUs (Intel Xeon).", "r²SCAN+rVV10 single point with independent-particle optics, 2 runs (24 atoms, 63 k-points, spin-polarised): 4.0 min (1 k-point for the optics, 94 empty bands) and 39 min (176 empty bands, k·p interpolation between the k-points) on 16 vCPUs (Intel Xeon).", "Together these used 25 vCPU-hours."]}}